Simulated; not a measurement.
{"formula": "Mg2GeO4", "space_group": "Imma", "property": "point defect", "of": {"defect": "Al on Mg's site", "site": ["Mg", "4c", 0.25, 0.25, 0.25]}, "method": {"name": "r²SCAN supercell at one k-point, searched from several starting structures in PBEsol, corrected for its size, and set against HSE06's band edges", "program": "VASP 6.6.1, with our DFT code for the band edges and the permittivity, and pydefect 0.10.1 for the correction"}, "notes": ["Charges from +1 to −1 were calculated, in a supercell of 84 atoms whose images lie 10.2 Å apart. There, at one mean-value k-point, away from Γ, VASP relaxed twelve defect structures with PBEsol, and then, with r²SCAN, the best at each charge that the defect held. A relaxation stops, often at its first step in the second functional, once it is predicted to gain under 4 meV more in the first or 8 meV in the second, and that gain is counted. One that runs out of steps may have up to 50 meV left. The size correction (after Kumagai and Oba) uses a static permittivity of 7.1 to 12.8 by axis. Of two sites it is on the one that is lowest at a charge of +1, by 0.56 eV in PBEsol. Its other charges were started only there, and on another site its levels may differ.", "The remaining notes are on the crystal's structure and ground state.", "The gap in r²SCAN is typically 20 to 30% too narrow, by our tests."], "caution": "Some of these results are doubtful; see the notes after them.", "values": {"host_band_gap_eV": 4.93, "stable_charges": [1, 0], "further_charges_may_be_stable": true, "transition_levels": [{"charges": "+1/0", "above_valence_band_eV": null, "below_conduction_band_eV": null}], "formation_energy_with_fermi_level_at_valence_band_top_eV": {"+1": -3.47, "0": null, "-1": 6.53}, "formation_energy_with_fermi_level_in_mid_gap_eV": -1.01, "growth_for_these_energies": {"favours_the_defect": "most", "chemical_potentials_from_elements_at_0_K_eV": {"Al": -4.1, "Mg": -3.26}, "in_equilibrium_with": ["the phases into which the crystal would decompose, in its place", "elemental Ge", "solid MgGeO₃ from the Materials Project", "solid Mg₁₄Ge₅O₂₄ from the Materials Project", "solid MgAl₂O₄ from the Materials Project"]}, "unpaired_electrons": {"+1": 0, "0": 1}}, "structure": {"cell": {"a": 5.891, "b": 5.871, "c": 8.355}, "sites": [["Mg", "4c", 0.25, 0.25, 0.25], ["Mg", "4e", 0, 0.25, 0.6396], ["Ge", "4a", 0, 0, 0], ["O", "8h", 0, 0.0141, 0.2208], ["O", "8i", 0.2221, 0.25, 0.0007]], "relaxed_in": "r²SCAN", "starting_structure": "a guess, made by putting other elements into another crystal's structure, and relaxing or resizing it with learned potentials"}, "ground_state": {"method": "r²SCAN", "program": "our DFT code", "energy_above_hull_meV_per_atom": 52, "magnetic_order": "none"}, "notes_on_the_results": {"notes": ["Aligned by the mean electrostatic potential, HSE06's valence-band top lies 0.87 eV below r²SCAN's, and its conduction-band bottom 0.27 eV above r²SCAN's, whose gap is 3.78 eV with the supercell's settings. Unless it is said below, a deep level stays put while those edges move, so its depth changes by that edge's shift.", "It isn't known whether the defect can turn negative.", "At a charge of +1, it has 6 O at 1.91 to 1.97 Å, where Mg had 6 O at 2.04 to 2.09 Å. At a charge of 0 the defect has the localised electron. 38% of its orbital is on one Ge, with 54% in all on six O nearby. The Ge's 6 bonds to O, of 1.85 to 2.01 Å, lengthen by between 0.08 and 0.24 Å.", "At a charge of −1 it or the atoms near it can rearrange, but the best such structure that was found misses being stable by 0.43 eV where it comes nearest: it has 6 O at 1.80 to 2.01 Å, where Mg had 6 O at 2.04 to 2.09 Å.", "These energies put the crystal 34 meV per atom above its competing phases of other formulas, so it is taken as level with them, which narrows the chemical potentials' range or fixes them.", "The following capture's numbers are only for information, and aren't settled, since the energy of one of its two charges isn't. At a charge of 0 the defect can capture a hole from the valence-band top, which frees 4.64 eV. The atoms then move, by 1.9 amu^½ Å in mass-weighted distance, and give 1.78 eV to phonons, so the emission peaks at 2.86 eV. Of that relaxation, 0.37 eV is the correction for the cell's size, mostly for the ions' polarisation beyond it. The motion and its forces are only those within the cell. By the forces that set off that motion, the phonons' mean energy is 63 meV, and so the Huang–Rhys factor is 28. That makes the band 0.79 eV wide at half its height in the cold, and 0.86 eV at 300 K. The two states' parabolas cross 1.2 eV up, which is the classical barrier to capture without light. Any error in HSE06's gap passes into these energies.", "At a charge of −1 the extra electrons spread widely from each of the search's usual starting structures that settled in PBEsol, whose conduction band lies too low. So four distorted starting structures were relaxed again at a k-point where that band lies 0.85 eV higher. The lowest structure that kept those electrons localised was relaxed in r²SCAN at the usual k-point, and kept them there too.", "At a charge of 0 the electron is loosely trapped. In our tests such ones came out up to 1.1 eV deeper than in HSE06, so that charge's energy and levels aren't settled.", "These numbers aren't settled, and are only for information. With the Fermi level at the valence-band top, the formation energy came out at 1.17 eV at a charge of 0. A localised carrier's energy is from an orbital of the distorted cell without it, and moves with its band edge from r²SCAN to HSE06. Counted from the valence-band top, the runs put the level (+1/0) at 4.64 eV.", "O₂ is taken as no richer than at 1000 K and 1 bar, and all else is at 0 K. With the Fermi level less than 3.47 eV above the valence-band top its energy is below zero, so it would form until it had pushed the Fermi level back.", "Only the nearest neighbours are listed, so longer bonds may be left out. HSE06 often makes so wide a gap too narrow, by a few tenths of an eV or, in the widest, by over 2 eV, so levels may lie further from one edge or both than is given, and one just inside the true gap may be missed. The edges' error also passes into the formation energies of charged states, and of those with a shallow or localised carrier.", "The remaining notes are on the crystal's structure and ground state.", "The crystal lies 52 meV per atom above another structure of this formula, a measured one (COD 9010486) in space group Fd-3m."], "on_the_method": {"known_error": "Twenty donors' levels were 0.15 eV from measured ones on average, but the seven deeper than 0.1 eV were 0.4 off and the worst 1.4; formation energies were 0.5 eV off for Schottky and Frenkel pairs, nearly all in halides, and a like calculation of neutral oxygen vacancies was 0.8 eV off."}}, "run_times": {"this_property": ["Our DFT code, r²SCAN single point (14 atoms, 72 k-points): 4 s on 4 vCPUs (AMD EPYC).", "Our DFT code, HSE06 single point with band energies (14 atoms, 48 k-points, bands at 2 k-points): 36 s on 16 vCPUs (AMD EPYC).", "Our DFT code, r²SCAN single point with band energies (14 atoms, 5×5×5 k-mesh, bands at 4 k-points): 5 s on 4 vCPUs (AMD EPYC).", "Our DFT code, r²SCAN DFPT Γ-point phonons, permittivity and Born charges with their ground state (14 atoms, 72 k-points, further k-points of its own for the field's response): 20 s on 16 vCPUs (AMD EPYC).", "pydefect, finite-size charge corrections, 15 runs: 2 s each on 4 vCPUs (Intel Xeon), summing to 30 s.", "Its runs, timed or not, include those on the perfect crystal, and any on an element, but not those behind its hull of competing phases."]}}